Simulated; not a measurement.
{"material": "amorphous Sn₅₃Al₄₀In₇ oxide", "family": "amorphous oxide semiconductors", "design": {"base": "Sn", "second": "In", "second_percent": 7, "third": "Al", "third_percent": 40, "fourth": null, "fourth_percent": 0}, "nominal_atomic_percent": {"Al": 14.47, "In": 2.53, "O": 63.83, "Sn": 19.17}, "method": "The learned potential PET-MAD-S 1.6 cooled 6 melts of about 100 atoms (starting temperature 3300 to 3900 K) at 72 to 86 K/ps, with its pressure corrected to DFT's, to 45% of their starting temperature, and then to 300 K in a few ps. r²SCAN+rVV10 then relaxed each glass's atoms and volume at 0 K. Springs kept the hot anions from pairing. So fast a quench leaves more disorder than a real glass has, and the composition may really crystallise or unmix. VASP then calculated the cells in r²SCAN+rVV10 at one k-point, without spin. A cell counts as relaxed if no force is over 0.15 eV/Å. A learned potential proposes how the ions follow a strain or a field, and directions in which it slides are pinned. That can leave one cell's modulus a fifth too high. The moduli are Voigt's averages, an upper bound. Neighbours are counted within 1.32 times the cation's usual distance to its three nearest anions, and their means are over the cations. The mean bond length averages each kind of bond's median. The formation energy is from the elements' crystals and molecules, whose runs had their own cutoff and k-meshes, with no correction. The electrons' responses are plain r²SCAN's. The spectrum is of independent electrons on a finer mesh, with the empty bands raised by HSE06's shift. Tauc's line is fitted where α is 30,000 to 200,000 per cm, and no gap is given where it ends well below the cells' lowest transitions. The index is at 633 nm, from ε∞ in a finite field, with that spectrum's dispersion.", "check_against_measurements": {"summary": "Against measurements on dense films and bulk glasses of oxides and oxynitrides, this method's mean error, and its root-mean-square error in a change, were: density 1% low and 5% (45 cases); Young's modulus 18% low and 21% (29 cases); index 1% high and 3% (34 cases); dielectric constant κ 3% low and 37% (76 cases); Tauc gap 13% low and 23% (31 cases, and 1 with no value). Over amorphous materials of all sorts, they were 1% high and 2% for 50 bond lengths, and 1% high and 13% for 53 coordination numbers. No formation energy or thermal conductivity was compared.", "properties": {"density": {"bar": "met", "least_change_taken_as_resolved": "12%"}, "Young's modulus": {"bar": "missed, with an error in a change of 21% (23% among films), against a bar of 11% and 64% for predicting no change", "least_change_taken_as_resolved": "26%"}, "refractive index": {"bar": "missed, with an error in a change of 4.1% among films, against a bar of 3.5% and 19% for predicting no change", "least_change_taken_as_resolved": "7%"}, "dielectric constant κ": {"bar": "missed, with an error in a change of 37% (45% among films), against a bar of 15% and 90% for predicting no change", "least_change_taken_as_resolved": "57%"}, "mean bond length": {"bar": "missed, with an error in a change of 2.7% among films, against a bar of 2% and 22% for predicting no change", "least_change_taken_as_resolved": "4%"}, "mean coordination number": {"bar": "missed, with an error in a change of 13% (15% among films), against a bar of 10% and 69% for predicting no change", "least_change_taken_as_resolved": "17%"}}}, "density_g_per_cm3": {"mean": 5.575, "standard_error": 0.017, "cells": 6}, "youngs_modulus_gpa": {"mean": 142.973, "standard_error": 2.729, "cells": 6}, "refractive_index": {"mean": 1.939, "standard_error": 0.005, "cells": 4}, "static_dielectric_constant": {"mean": 13.033, "standard_error": 0.578, "cells": 4}, "mean_coordination": {"mean": 5.394, "standard_error": 0.024, "cells": 6}, "mean_bond_length_angstrom": {"mean": 1.986, "standard_error": 0.003, "cells": 6}, "formation_energy_ev_per_atom": {"mean": -2.278, "standard_error": 0.004, "cells": 6}, "reuss_lower_bound_on_youngs_modulus_gpa": 132.868, "neighbours": {"Al": {"O": {"number": 4.747, "median_distance_angstrom": 1.822}}, "In": {"O": {"number": 5.867, "median_distance_angstrom": 2.169}}, "O": {"Al": {"number": 1.084, "median_distance_angstrom": 1.822}, "In": {"number": 0.231, "median_distance_angstrom": 2.169}, "Sn": {"number": 1.743, "median_distance_angstrom": 2.064}}, "Sn": {"O": {"number": 5.825, "median_distance_angstrom": 2.064}}}, "notes_on_the_results": {"remarks": ["HSE06's highest filled and lowest empty levels at Γ, which may be a defect's, lie 2.76, 2.90, 2.74, 3.03 eV apart in the cells. It puts the six levels on each side of the gap 1.15 eV further apart, on average, than r²SCAN does.", "No Tauc gap is given, since the fitted line ends below the cells' lowest transitions.", "The cells' own indices are 1.928, 1.946, 1.947, 1.933, and those cells' mean density is 5.576 g/cm³."]}, "run_times": ["melt and quench on the learned potential PET-MAD-S 1.6 (with VASP's single points, to correct its pressure), 6 runs (97 to 102 atoms): 3,326 to 4,670 s each on 16 vCPUs (AMD EPYC, Intel Xeon).", "r²SCAN+rVV10 relaxation in VASP, 6 runs (97 to 102 atoms): 335 to 1,698 s each on 16 vCPUs (AMD EPYC, Intel Xeon).", "r²SCAN response to a field in VASP, 4 runs (97 to 102 atoms): 1,669 to 3,723 s each on 16 vCPUs (AMD EPYC).", "r²SCAN+rVV10 force constants in VASP, 4 runs (97 to 102 atoms): 566 to 766 s each on 16 vCPUs (AMD EPYC).", "r²SCAN+rVV10 elastic constants in VASP, 6 runs (97 to 102 atoms): 973 to 1,955 s each on 16 vCPUs (AMD EPYC).", "HSE06 levels in VASP, 4 runs (97 to 102 atoms): 214 to 518 s each on 16 vCPUs (AMD EPYC).", "r²SCAN optical spectrum in VASP, 4 runs (97 to 102 atoms): 1,202 to 2,481 s each on 16 vCPUs (AMD EPYC)."]}